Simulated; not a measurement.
{"formula": "Hf3NiPt2Zn3", "space_group": "P-62m", "property": "relaxed structure and formation energy", "method": {"name": "r²SCAN", "program": "dft", "known_error": "On alloys and other crystals with few anions or none in our tests, it missed measured formation enthalpies by 0.05 eV per atom and volumes by 1.5% on average. Its competing phases and elements may have used any of our builds. Put on one zero, their energies agreed within 0.13 meV per atom in nine of ten, but about one magnetic run in fifty ended in another state."}, "notes": ["A learned potential took the relaxation's first steps, and DFT finished it. No distortion of lower symmetry was looked for, except any that an order of spins or orbitals brings, so the crystal may be unstable against one.", "The values with spin–orbit coupling rest on a further run, with no atom moved. All the others leave it out.", "The hull is built from a list of measured and predicted phases of these elements, in the same method. Most of those were relaxed by a learned potential and then loosely by DFT, which in a few left the potential's cell as it was.", "In our tests the cohesive energies of 22 transition metals missed by 0.4 eV per atom on average, and a compound carries its elements' errors in proportion.", "The states at the Fermi level are averaged over about 0.1 eV.", "The formation energy is relative to hcp Hf, ferromagnetic fcc Ni, fcc Pt and hcp Zn.", "Our list of phases has no other structure of this formula, so none was compared."], "structure": {"cell": {"a": 7.055, "c": 3.427}, "sites": [["Hf", "3f", 0.3936, 0, 0], ["Ni", "1a", 0, 0, 0], ["Pt", "2d", "1/3", "2/3", 0.5], ["Zn", "3g", 0.7492, 0, 0.5]], "relaxed_in": "r²SCAN", "before_relaxation": {"source": "a calculated one from the Open Quantum Materials Database", "space_group": "P-62m", "cell": {"a": 7.092, "c": 3.444}, "sites": [["Hf", "3f", 0.3953, 0, 0], ["Ni", "1a", 0, 0, 0], ["Pt", "2d", "1/3", "2/3", 0.5], ["Zn", "3g", 0.7481, 0, 0.5]]}}, "values": {"formation_energy_eV_per_atom": -0.729, "energy_above_hull_meV_per_atom": 23, "cohesive_energy_eV_per_atom": 5.12, "band_gap_eV": 0.0, "states_at_fermi_level_per_eV_per_atom": 0.56, "unenhanced_sommerfeld_coefficient_mJ_per_K2_per_mol_of_atoms": 1.31, "density_g_per_cm3": 13.27, "volume_Å3_per_atom": 16.41, "magnetic_order": "none", "formation_energy_with_spin_orbit_eV_per_atom": -0.731, "band_gap_with_spin_orbit_eV": 0.0, "states_at_fermi_level_with_spin_orbit_per_eV_per_atom": 0.53, "dimensions_of_bonding": 3, "is_polar": false, "nearest_neighbours_Å": {"Ni–Zn": 2.46, "Pt–Zn": 2.69, "Hf–Pt": 2.77}, "neighbours": {"Hf": "4 Pt at 2.77 Å, 1 Ni at 2.78 Å, 6 Zn (4 at 2.98 and 2 at 3.04 Å) and 2 Hf at 3.43 Å", "Ni": "6 Zn at 2.46 Å and 3 Hf at 2.78 Å", "Pt": "3 Zn at 2.69 Å and 6 Hf at 2.77 Å", "Zn": "2 Ni at 2.46 Å, 2 Pt at 2.69 Å and 6 Hf (4 at 2.98 and 2 at 3.04 Å)"}, "shortest_distances_of_other_pairs_Å": {"Zn–Zn": 3.06, "Ni–Ni": 3.43, "Pt–Pt": 3.43}, "lowest_mixture_of_other_formulas": [{"formula": "HfPtZn", "space_group": "Cmcm", "share_of_atoms": 0.667, "formation_energy_eV_per_atom": -0.908, "structure_is_by_analogy": true}, {"formula": "HfNiZn", "space_group": "P-62m", "share_of_atoms": 0.333, "formation_energy_eV_per_atom": -0.44, "structure_is_from": "Alexandria"}], "energy_above_that_mixture_meV_per_atom": 23}, "notes_on_the_results": {"notes": ["No lower state came from starting with parallel spins."]}, "run_times": {"relaxation_and_ground_state": ["The learned potential PET-OMat, first guess at the structure, which DFT may not use (9 atoms): 14 s on 4 vCPUs (AMD EPYC).", "r²SCAN single point, 5 runs (9 atoms): from 14 s (250 k-points, light settings) to 36 s (250 k-points, spin-polarised, light settings) on 4 vCPUs (Intel Xeon), summing to 2.1 min.", "r²SCAN relaxation (9 atoms, 297 k-points, 5 steps): 48 s on 4 vCPUs (Intel Xeon).", "r²SCAN single point with band energies (9 atoms, 432 k-points, bands at 158 k-points): 9 s on 16 vCPUs (AMD EPYC).", "r²SCAN single point with density of states (9 atoms, 144 k-points, 1,152-point k-mesh for the density of states): 30 s on 4 vCPUs (Intel Xeon).", "r²SCAN+SOC single point with density of states (9 atoms, 144 k-points, 1,152-point k-mesh for the density of states): 18 s on 16 vCPUs (AMD EPYC).", "Together these used 22 vCPU-minutes."]}}